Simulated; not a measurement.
{"formula": "Ca5Cu2In", "space_group": "I4/mcm", "property": "relaxed structure and formation energy", "method": {"name": "r²SCAN", "program": "dft", "known_error": "On alloys and other crystals with few anions or none in our tests, it missed measured formation enthalpies by 0.05 eV per atom and volumes by 1.5% on average. Its competing phases and elements may have used any of our builds. Put on one zero, their energies agreed within 0.13 meV per atom in nine of ten, but about one magnetic run in fifty ended in another state."}, "notes": ["A learned potential took the relaxation's first steps, and DFT finished it. No distortion of lower symmetry was looked for, except any that an order of spins or orbitals brings, so the crystal may be unstable against one.", "The hull is built from a list of measured and predicted phases of these elements, in the same method. Most of those were relaxed by a learned potential and then loosely by DFT, which in a few left the potential's cell as it was.", "In our tests the cohesive energies of 22 transition metals missed by 0.4 eV per atom on average, and a compound carries its elements' errors in proportion.", "The states at the Fermi level are averaged over about 0.1 eV.", "A label such as Ca1 counts that element's sites, in the structure's order.", "The formation energy is relative to fcc Ca, fcc Cu and tetragonal In.", "Our list of phases has no other structure of this formula, so none was compared."], "values": {"formation_energy_eV_per_atom": -0.243, "energy_above_hull_meV_per_atom": 6, "cohesive_energy_eV_per_atom": 2.82, "band_gap_eV": 0.0, "states_at_fermi_level_per_eV_per_atom": 0.55, "unenhanced_sommerfeld_coefficient_mJ_per_K2_per_mol_of_atoms": 1.28, "density_g_per_cm3": 3.2, "volume_Å3_per_atom": 28.72, "magnetic_order": "none", "dimensions_of_bonding": 3, "is_polar": false, "nearest_neighbours_Å": {"Cu–Cu": 2.43, "Ca–Cu": 3.07, "Ca–In": 3.34}, "neighbours": {"Ca1": "4 Cu at 3.21 Å, 8 Ca at 3.57 Å and 2 In at 3.68 Å", "Ca2": "3 Cu (2 at 3.07 and 1 at 3.19 Å), 2 In at 3.34 Å and 4 Ca (2 at 3.57, 1 at 3.68 and 1 at 3.86 Å)", "Cu": "1 Cu at 2.43 Å and 8 Ca (4 at 3.07, 2 at 3.19 and 2 at 3.21 Å)", "In": "10 Ca (8 at 3.34 and 2 at 3.68 Å)"}, "lowest_mixture_of_other_formulas": [{"formula": "Ca8In3", "space_group": "P-1", "share_of_atoms": 0.458, "formation_energy_eV_per_atom": -0.423, "structure_is_from": "the Materials Project"}, {"formula": "CaCu", "space_group": "P2_1/m", "share_of_atoms": 0.417, "formation_energy_eV_per_atom": -0.108, "structure_is_from": "the Materials Project"}, {"formula": "Ca2Cu", "space_group": "Pnma", "share_of_atoms": 0.125, "formation_energy_eV_per_atom": -0.084, "structure_is_from": "the Materials Project"}], "energy_above_that_mixture_meV_per_atom": 6}, "structure": {"cell": {"a": 7.898, "c": 14.733}, "sites": [["Ca", "4c", 0, 0, 0], ["Ca", "16l", 0.1729, 0.6729, 0.1397], ["Cu", "8h", 0.3913, 0.8913, 0], ["In", "4a", 0, 0, 0.25]], "relaxed_in": "r²SCAN", "before_relaxation": {"source": "a calculated one from the Alexandria database", "space_group": "I4/mcm", "cell": {"a": 7.943, "c": 14.713}, "sites": [["Ca", "4c", 0, 0, 0], ["Ca", "16l", 0.171, 0.671, 0.1402], ["Cu", "8h", 0.3876, 0.8876, 0], ["In", "4a", 0, 0, 0.25]]}}, "notes_on_the_results": {"notes": ["The relaxed crystal is itself among the listed phases, one from Alexandria.", "No lower state came from starting with parallel or opposed spins."]}, "run_times": {"relaxation_and_ground_state": ["The learned potential PET-MAD, first guess at the structure, which DFT may not use (16 atoms): 16 s on 4 vCPUs (AMD EPYC).", "r²SCAN single point, 7 runs (16 atoms): from 27 s (75 k-points, light settings) to 86 s (3×3×3 k-mesh, spin-polarised) on 4 vCPUs (Intel Xeon), summing to 6.6 min.", "r²SCAN single point, 4 runs (spin-polarised, light settings): from 13 s (16 atoms, 75 k-points) to 54 s (32 atoms, 64 k-points) on 16 vCPUs (AMD EPYC), summing to 96 s.", "r²SCAN relaxation (16 atoms, 5×5×5 k-mesh, 4 steps): 12 s on 16 vCPUs (Intel Xeon).", "r²SCAN single point with band energies (16 atoms, 5×5×5 k-mesh, bands at 61 k-points): 31 s on 16 vCPUs (Intel Xeon).", "Together these used 65 vCPU-minutes."]}}